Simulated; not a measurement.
{"title": "Dissociative adsorption, on bare Co(0001): MoO₂Cl₂ dissociates at its bond to Cl", "sort": "dissociative adsorption", "process": "Steps of this sort occur in chemical vapour and atomic layer deposition. These molecules and this surface are one of many combinations that were calculated for comparison, and need not be a working process.", "equation": "MoO₂Cl₂ → MoO₂Cl* + Cl*", "notation": "A star marks what is bound to the surface.", "surface": "bare Co(0001)", "molecules": ["MoO₂Cl₂, dichlorodioxomolybdenum"], "series": [{"series": "on several surfaces: MoO₂Cl₂ dissociates at its bond to Cl", "what_changes": "the surface", "here": "bare Co(0001)"}, {"series": "on bare Co(0001): a precursor of Mo dissociates at its bond to Cl", "what_changes": "the rest of the precursor", "here": "MoO₂Cl₂"}, {"series": "on bare Co(0001): MoO₂Cl₂ dissociates at its bond to L", "what_changes": "which ligand L reacts", "here": "Cl"}, {"series": "on bare Co(0001): MoO₂Cl₂ loses one Cl after another, the first as it arrives from the gas", "what_changes": "the number of ligands already lost", "here": 0}], "method": {"slab": "The slab was cut from the bulk crystal, with 4 atomic layers. The lowest 2 are held at the bulk's places. The cell has r²SCAN+rVV10's own lattice constants. For this record DFT relaxed all but the 32 held atoms of the slab's 64 (Co₆₄), in a periodic cell of 9.85 by 9.85 Å at 120° (0.84 nm²) that is 25 Å high.", "dft": "Plane-wave PAW DFT in our DFT code, with a cutoff of 540 eV (around which the plane waves fade out), a 3×3 mesh of k-points shifted from Γ by 0.5 and 0.5 of a step, Gaussian smearing of 0.2 eV and a dipole correction. Each gas is one molecule in a box, at the same cutoff. Structures were converged on r²SCAN+rVV10's own forces, to 0.03 eV/Å unless a doubt says otherwise, by our optimiser, in which a learned potential only chooses the next point. Each energy is then a single point with a search for lower electronic states, magnetic ones included. That search keeps the metal's magnetic order.", "search": "Paths were searched with the potential PET-MAD (PET-MAD-S 1.6, learned from r²SCAN without spin), with D3(BJ) added. From 6 choices of reacting atoms it relaxed 336 poses with the bonds half made, tried to climb from 48 of them to saddles, and drove the bonds from 30 other starts, and found 32 paths, repeats included. The choices were of these sorts: over one Co atom; with the molecule's Mo brought to a Co atom bonded to nine Co, and its Cl to a Co atom bonded to nine Co; with only the ligand brought to a Co atom bonded to nine Co. A second learned potential made 192 further searches for saddles and relaxed 200 poses of the adsorbed gas. One of the lowest paths was then tried in DFT. A lower path, or another reaction altogether, may exist. Any barrier between the gas and the path's start wasn't searched for in DFT.", "zero_point_terms": "They are harmonic, from the vibrations of 6 atoms at and around the reacting bonds, with all the others held. Each is for r²SCAN+rVV10's own states, and needn't suit a method whose value is between others.", "warnings": "The optimiser's points go through the program's interface for dynamics, which can warn of a trajectory's energy whenever the search jumps to an unrelated structure. A real change of electronic state at a given structure shows against its single point, and is then listed as a doubt."}, "known_errors": ["This sort of step missed our check against measurements. Against 10 barriers from the gas to the dissociation of H₂, CH₄ and NH₃ on elemental metals, derived from experiments, r²SCAN+rVV10 was off by 0.34 eV on average (55% of their mean size), and too low in 9. Of 24 differences over 0.3 eV between those cases, r²SCAN+rVV10 had the right sign in 24, and was off by 0.26 eV (35%) on average. Most of the references are for a rigid face, where ours relaxes. That of H₂ on Ru is on the way in from the gas, where ours is a later saddle. No precursor was checked.", "In 97 random steps of this kind, searched with one potential, a second search with twice the tries found a path more than 0.1 eV lower, or one with no barrier, in 16, where barriers averaged 0.9 eV. Three slower ones hadn't ended, and neither search can find a mechanism that wasn't among its routes.", "On our structures, mostly of non-metals, VASP's single points repeated 133 of r²SCAN+rVV10's barriers to 0.008 eV on average (1% of their mean size), and 159 reaction energies to 0.012 eV (1%). A finer k-mesh moved such values by under 0.01 eV on average (under 1%), and by 0.17 eV at most.", "Energies are electronic ones, extrapolated to no smearing, with no zero-point, thermal or entropy terms and no spin–orbit coupling. They hold for this slab and coverage, and the slab's size wasn't varied for this case."], "reacting_bonds": {"site_and_mechanism": "with only the ligand brought to a Co atom bonded to nine Co (as the search began, since a pair that it drew together doesn't meet on the path)", "bonds_to_break": ["Mo65–Cl68"], "pairs_that_the_search_drew_together": ["Cl68–Co52"]}, "outcome": "No barrier was found along this path. DFT followed it downhill to the reacted state. It starts 0.30 eV below the reactants apart, with the gas's nearest atom 3.5 Å from one of the surface's. The gas can also stay whole, as the adsorbed complex, and the barrier from that is unknown.", "values": [{"quantity": "barrier from the path's start to its end", "definition": "No saddle was found, in r²SCAN+rVV10. The other methods didn't test that.", "eV": {"r²SCAN+rVV10": 0.0}}, {"quantity": "adsorption energy", "definition": "The energy of the adsorbed complex less that of the reactants apart. It's negative where the gas binds, before it reacts. Only places near the reacting sites were searched.", "eV": {"r²SCAN+rVV10": -2.65, "rev-vdW-DF2": -2.22, "RPBE": -0.29}, "zero_point_term_to_add_eV": {"r²SCAN+rVV10": -0.01}}, {"quantity": "reaction energy", "definition": "The energy of the path's end less that of the reactants apart. It's negative where the step releases energy. The product is the minimum in which this path ends, and may not be the lowest.", "eV": {"r²SCAN+rVV10": -2.62, "rev-vdW-DF2": -2.21, "RPBE": -0.47}, "zero_point_term_to_add_eV": {"r²SCAN+rVV10": -0.01}}, {"quantity": "reaction energy to the lowest product found", "definition": "The same equation's energy, to the lowest product of a separate search over sites and conformers, which a learned potential proposed and DFT relaxed. No path to that product was calculated. This case's series take this value. Its route or site, before it relaxed: with only the ligand brought to a Co atom bonded to nine Co. In it Mo65 is bonded to O67, O66, Cl68, Co55, Co59, Co60 and Co54; Cl69 is bonded to Co53, Co52 and Co56.", "eV": {"r²SCAN+rVV10": -3.23, "rev-vdW-DF2": -2.7, "RPBE": -1.0}}], "states": {"about": "All of these are r²SCAN+rVV10's, unless a key names another method. An atom's number is its place in the cell, and a bonded neighbour is any atom within about 1.3 times the sum of the covalent radii, which at a saddle can be a mere contact. Energies count from the surface before the step, with any arriving gas far away. Atoms' moments are Hirshfeld's. Where a molecule has no bound empty level, its LUMO is a state of its box. A d band's centre is taken from 10 eV below the Fermi level to 5 eV above. The dipole is the whole cell's, and is positive where its positive end is on top.", "in_order": [{"state": "the surface before the step", "is": "a minimum", "bonded_neighbours_Å": {"Co52": "9 Co at 2.39 to 2.46"}, "bader_charges_e": {"Co52": -0.02}, "moments_muB": {"cell": 114.57, "Co52": 1.8}, "work_function_eV": 5.11, "d_band_centres_from_the_fermi_level_eV": {"Co52": -1.72}, "cell's_moment_by_method_muB": {"r²SCAN+rVV10": 114.6, "rev-vdW-DF2": 106.6, "RPBE": 107.5}, "dipole_e_Å": 0.02}, {"state": "the arriving gas", "is": "a molecule of MoO₂Cl₂", "lengths_Å": {"Mo65–Cl68": 2.25}, "bonded_neighbours_Å": {"Mo65": "O66 1.68, O67 1.68, Cl69 2.25, Cl68 2.25", "Cl68": "Mo65 2.25"}, "bader_charges_e": {"Mo65": 2.46, "Cl68": -0.48}, "homo_lumo_gap_eV": {"r²SCAN+rVV10": 4.18}}, {"state": "the adsorbed complex", "is": "a minimum off the path, the lowest that was found with the gas whole, which may lie at another site", "energy_eV": -2.65, "lengths_Å": {"Mo65–Cl68": 2.69, "Mo65–Co52": 2.26, "Mo65–Co51": 2.65}, "bonded_neighbours_Å": {"Co51": "O66 2.00, 9 Co at 2.39 to 2.57, Mo65 2.65", "Co52": "Mo65 2.26, 9 Co at 2.27 to 2.57", "Mo65": "O67 1.76, O66 1.89, Co52 2.26, Co51 2.65, Co56 2.82, Co63 2.82, Cl69 2.44, Cl68 2.69", "Cl68": "Co64 2.37, Co49 2.40, Mo65 2.69"}, "bader_charges_e": {"Co51": 0.17, "Co52": -0.18, "Mo65": 1.74, "Cl68": -0.58, "sum over the atoms from the gas": -1.41}, "moments_muB": {"cell": 114.7, "Co51": 1.75, "Co52": 1.46, "Mo65": -0.51, "Cl68": 0.04}, "work_function_eV": 5.13, "dipole_e_Å": 0.02, "other_bonds_since_the_reactants": "Co49–Cl68, Co51–Mo65, Co51–O66, Co52–Mo65, Co53–Cl69, Co56–Mo65, Co56–O66, Co63–Mo65 and 2 more formed"}, {"state": "the path's start", "is": "no minimum, but the point from which DFT's free relaxation began, as the potential's search placed it", "energy_eV": -0.3, "lengths_Å": {"Mo65–Cl68": 2.25, "Cl68–Co52": 5.69}}, {"state": "the path's end", "is": "a minimum", "energy_eV": -2.62, "lengths_Å": {"Mo65–Cl68": 3.45, "Cl68–Co52": 4.33}, "bonded_neighbours_Å": {"Co52": "9 Co at 2.39 to 2.58, Cl69 2.64, Mo65 2.81", "Mo65": "O66 1.68, O67 1.89, Cl69 2.32, Co56 2.40, Co51 2.66, Co52 2.81", "Cl68": "Co62 2.30, Co50 2.34, Co51 2.36"}, "bader_charges_e": {"Co52": 0.02, "Mo65": 1.78, "Cl68": -0.55, "sum over the atoms from the gas": -1.21}, "moments_muB": {"cell": 114.71, "Co52": 1.73, "Mo65": -0.24, "Cl68": 0.08}, "work_function_eV": 5.14, "dipole_e_Å": 0.0, "other_bonds_since_the_reactants": "Co50–Cl68, Co51–Mo65, Co51–Cl68, Co52–Mo65, Co52–Cl69, Co53–O67, Co56–Mo65, Co56–O67 and 2 more formed"}]}, "structures": {"about": "Positions in Å of the reacting groups and the atoms that hold them, with the vacuum along +z. The slab is periodic in its plane, so two bonded atoms may be printed a cell apart. The minima and saddles are r²SCAN+rVV10's.", "the path's start": "Co50 -0.01 2.85 11.99; Co51 -1.24 4.98 11.99; Co52 -2.47 7.11 12.01; Co53 -1.23 9.25 12.00; Co56 0.00 7.11 12.00; Co57 1.23 9.25 11.99; Co62 -2.46 2.85 11.99; Mo65 -2.30 6.06 17.33; O66 -3.67 6.11 18.30; O67 -1.03 6.65 18.24; Cl68 -1.88 3.94 16.70; Cl69 -2.61 7.35 15.49", "the path's end": "Co50 0.03 2.83 12.06; Co51 -1.20 5.06 12.21; Co52 -2.56 7.10 12.04; Co53 -1.23 9.26 12.08; Co56 0.01 7.10 11.91; Co57 1.23 9.24 12.07; Co62 -2.51 2.83 12.04; Mo65 -0.75 6.81 14.16; O66 0.24 5.91 15.19; O67 0.01 8.40 13.49; Cl68 -1.28 3.41 13.90; Cl69 -3.01 7.08 14.64"}, "run_times": ["search for the step's paths with the learned potential PET-MAD and D3(BJ), 2 runs (69 atoms): 1,178 to 1,794 s each on 16 vCPUs (Intel Xeon).", "first guesses at the step's saddles with the learned potential PET-MAD and D3(BJ), 2 runs (69 atoms): 185 to 242 s each on 16 vCPUs (AMD EPYC).", "searches for saddles and their ends with a learned potential, and not DFT, 6 runs (69 atoms): 9 to 41 s each on one shared H100.", "turning groups about their bonds, with no energies, 2 runs: 2 to 3 s each on 4 vCPUs (AMD EPYC, Intel Xeon).", "relaxations with a learned potential, and not DFT, 3 runs (69 atoms): 24 to 43 s each on one shared H100.", "checks of the proposed structures with the learned potential PET-MAD and D3(BJ), 3 runs (69 atoms): 21 to 101 s each on 8 vCPUs (AMD EPYC, Intel Xeon).", "r²SCAN+rVV10 relaxation in our DFT code, with the learned potential PET-OMat choosing the steps (64 atoms): 397 s on 16 vCPUs (AMD EPYC).", "r²SCAN+rVV10 single point in our DFT code, with a search for lower electronic states, 14 runs (64 to 69 atoms): 331 to 1,560 s each on 16 vCPUs (AMD EPYC, Intel Xeon).", "r²SCAN+rVV10 relaxation of a molecule in our DFT code, with the learned potential PET-MAD choosing the steps (5 atoms): 17 s on 8 vCPUs (AMD EPYC).", "r²SCAN+rVV10 single point of a molecule in our DFT code, with a search for lower electronic states (5 atoms): 25 s on 8 vCPUs (AMD EPYC).", "r²SCAN+rVV10 search for saddles and their ends in our DFT code, with the learned potential PET-MAD choosing the steps, 2 runs (69 atoms): 40,799 to 54,216 s each on 16 vCPUs (AMD EPYC).", "r²SCAN+rVV10 relaxation in our DFT code, with the learned potential PET-MAD choosing the steps, 11 runs (69 atoms): 469 to 1,075 s each on 16 vCPUs (AMD EPYC, Intel Xeon).", "search for the lowest product with the learned potential PET-MAD and D3(BJ) (69 atoms): 452 s on 16 vCPUs (AMD EPYC).", "rev-vdW-DF2 single point of a molecule in our DFT code, with a search for lower electronic states (5 atoms): 18 s on 8 vCPUs (AMD EPYC).", "RPBE single point of a molecule in our DFT code, with a search for lower electronic states (5 atoms): 9 s on 8 vCPUs (AMD EPYC).", "rev-vdW-DF2 single point in our DFT code, with a search for lower electronic states, 4 runs (64 to 69 atoms): 181 to 258 s each on 16 vCPUs (AMD EPYC).", "RPBE single point in our DFT code, with a search for lower electronic states, 4 runs (64 to 69 atoms): 204 to 288 s each on 16 vCPUs (AMD EPYC, Intel Xeon).", "r²SCAN+rVV10 force constants by finite differences in our DFT code, 6 runs (64 to 69 atoms): 571 to 4,278 s each on 16 vCPUs (AMD EPYC, Intel Xeon).", "r²SCAN+rVV10 force constants by finite differences in our DFT code (5 atoms): 70 s on 8 vCPUs (AMD EPYC).", "rev-vdW-DF2 single points on 2 structures in our DFT code, with a search for lower electronic states (69 atoms): 1,336 s on 16 vCPUs (Intel Xeon).", "RPBE single points on 2 structures in our DFT code, with a search for lower electronic states (69 atoms): 545 s on 16 vCPUs (AMD EPYC)."]}